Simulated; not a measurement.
{"property": "local vibrational modes of a defect", "host": "germanium", "formula": "Ge", "defect": "an interstitial H paired with an interstitial O", "symbol": "H_i–O_i", "charge": "+1", "space_group_of_the_host": "Fd-3m", "series": ["Local modes of an interstitial H paired with another defect, in germanium", "Local modes of H_i–O_i in germanium, by charge", "Local modes of H_i–O_i(+1) across hosts"], "method": "Every value is calculated by DFT, and not measured, in the plane-wave PAW program VASP 6.6.1, and is in the meta-GGA r²SCAN unless it's under another method's name. The cell has 64 sites, on the measured lattice (at 298 K, doi:10.1107/S0021889875010965), with a shifted 2×2×2 k-mesh, a cutoff of 500 eV and the PAW files Ge_d, H_GW and O_GW_new. Its charge has a uniform background, and its forces no correction for that. Each run began with a rough one in PBEsol, from neutral atoms, whose mismatch in charge can set off a BRMIX warning there. The form and spin that it starts from were the lowest at this charge in HSE06, in a search of many sites, shapes and spins in our DFT code, on an earlier build, in which this charge is stable for some Fermi levels. That leaves out states whose carrier spreads into the host's bands. Such a search misses a lower form in about 4% of cases. r²SCAN relaxed that start, and moved each light atom (H#2 and O#1) by ±0.02 Å along three axes. The other force constants began as the perfect supercell's in r²SCAN, with guessed springs for new bonds. Those that a local mode needs were then calculated, by further moves along it, until at least 95% of it lay along calculated moves. That analysis is by our own code. To compare methods, r²SCAN, the screened hybrid HSE06 and the GGAs PBEsol and RPBE were each set to relax the defect in a cell of 64 sites with one k-point, and to move it there along the highest of those modes, up to three (only the highest of a degenerate set), allowing for a small change in their shape. All keep that one lattice. Each method's own would change its values. A stretch's anharmonic levels solve Schrödinger's equation on r²SCAN's curve along that mode alone. That leaves out its coupling to bends, rotation and the neighbours' own motion, which matters most for H between two atoms or in a strong hydrogen bond. There is no dispersion term, spin–orbit coupling, temperature or zero-point expansion of the lattice.", "lab_check": "For modes of H, r²SCAN passed a check against 43 measured lines, mostly stretches, in Si, Ge, III–V and II–VI compounds and oxides. Taking the anharmonic fundamental where one is given, it was 3.3% off on average and 12% at worst, and its changes between defects in one host were 15% off, with the right sign in all 61 that were over 3%. Ten of those stretches have only a harmonic value, which was 5% too high on average. With the same anharmonic shifts, HSE06 was about 4% off (mostly too high), PBEsol 6% (mostly too low) and RPBE 3%. For modes of heavier atoms, r²SCAN passed a check against 45 measured lines in semiconductors, with none in an oxide. It found no mode for one. Its harmonic values of the rest were 2.0% off on average and 9% at worst, and its changes between defects in one host were 8% off, with the right sign in 269 of the 270 that were over 3%. HSE06 was about 2% off, and PBEsol and RPBE 3 to 4% too low. Over both H and heavier atoms, 45 isotope shifts were 4.6% off. Most of the measured lines were read in abstracts, reviews and tables, and no mode in a gap of the host's bands was among them.", "known_error": "No larger cell was tried in this host. In silicon, a cell of this size with this k-mesh mostly gave wavenumbers up to 3% lower than one of 216 sites, and another structure for H beside Pt or Ag. Harder PAW files at 950 eV changed 115 defects' modes by 0.5% on average and 7% at most. Moving every atom changed three defects' by at most 0.2%. A mode near a band's edge can count as local in one cell and not in another, and one can be missed if it's weakly localised, above all in a gap, or if it lies mostly on a displaced neighbour. Under 1,000 cm⁻¹ HSE06's values, which come from its forces, are now and then rough. ", "definitions": "A local mode here lies outside the perfect crystal's phonon bands (over 1% above their top, or in a gap and 2.5% clear of them), and has at least 30% of its kinetic energy on the light atoms and their neighbours. The defect's other atoms may have modes of their own, which are given apart, and only where they were calculated and lie over 2% above the bands. The point group is that of the atoms within about 3 Å of the defect, to 0.05 Å. Modes that it makes degenerate are given as one, at their mean, since the cell's shape and its k-points can split them, and can lower the point group too. Wavenumbers are harmonic unless they're called anharmonic, and are for each element's commonest isotope. Whether a mode shows in infrared absorption or Raman scattering isn't calculated. A light atom's force constants and own wavenumbers are with every other atom held, along its three principal axes, and aren't lines of a spectrum. Its quartiles are those of the wavenumbers among which its kinetic energy along that axis is shared once all atoms move. Inside the host's bands these are rough, since they rest mostly on the perfect crystal's force constants, and are no sharp lines. A small v is a vacancy.", "structure_in_r²SCAN": {"shape": "One O lies between the sites, with 1 H at 0.97 Å and 2 Ge at 1.90 Å. One H lies between the sites, with 1 O at 0.97 Å and 6 Ge at 2.38 to 2.68 Å. Those two atoms are 0.97 Å apart. Of the host's other atoms, these have drawn apart: Ge–Ge from 2.45 to 3.61 Å.", "point_group": "C2", "atoms_Å": {"O#1": "0.000 0.000 0.000", "H#2": "0.688 -0.690 0.002", "Ge#3": "-1.451 -0.623 -1.050", "Ge#4": "0.622 1.450 1.052", "Ge#5": "-1.206 -3.247 -3.675", "Ge#6": "3.245 1.205 3.676", "Ge#7": "0.215 -1.861 -2.327", "Ge#8": "1.860 -0.216 2.329"}, "largest_force_left_eV/Å": 0.009}, "electrons_in_r²SCAN": {"net_spin_μB": 0, "least_gap_within_one_spin_at_the_k_point_eV": 0.75, "energies_of_other_net_spins_above_it_unrelaxed_with_64_sites_and_one_k_point_eV": {"2 μB": 0.94}}, "top_of_the_host's_phonon_bands_in_r²SCAN": "297 cm⁻¹, from the force constants of a perfect cell of 216 sites.", "local_modes": [{"r²SCAN_wavenumber_cm⁻¹": 3498, "degeneracy": 1, "lies": "1079% above the host's phonon bands", "motion": "It mainly stretches O#1–H#2.", "shares_of_its_kinetic_energy": {"H#2": 0.94, "O#1": 0.06}, "moves_for_a_longest_of_1": {"O#1": "-0.04 0.04 0.00", "H#2": "0.71 -0.71 0.00"}, "changes_of_bonds_with_those_moves": {"O#1–H#2": 1.06}, "direction_of_H#2's_move": "0° from a ⟨110⟩ direction", "isotopes_in_r²SCAN": [{"change": "D in place of H at H#2", "wavenumber_cm⁻¹": 2547, "shift_cm⁻¹": -950.6, "ratio_of_H's_to_D's": 1.373}, {"change": "¹⁸O in place of ¹⁶O at O#1", "wavenumber_cm⁻¹": 3487, "shift_cm⁻¹": -11.6}], "anharmonic_in_r²SCAN": {"fundamental_cm⁻¹": 3247, "change_from_the_harmonic_%": -7.2, "first_overtone_cm⁻¹": 6208, "fundamental_with_D_cm⁻¹": 2417, "ratio_of_H's_to_D's": 1.343, "change_in_O#1–H#2_in_Å_and_energy_in_eV": ["-0.257 2.950", "-0.128 0.496", "0.000 0.000", "0.128 0.254", "0.257 0.735", "0.385 1.196", "0.513 1.539"]}, "by_method_with_64_sites_and_one_k_point_cm⁻¹": {"r²SCAN": 3483, "HSE06": 3560, "PBEsol": 3271, "RPBE": 3370}, "methods'_range_as_%_of_their_mean": 8.4}, {"r²SCAN_wavenumber_cm⁻¹": 1109, "degeneracy": 1, "lies": "274% above the host's phonon bands", "motion": "H#2 moves across its bond to O#1: a bend, or wag.", "shares_of_its_kinetic_energy": {"H#2": 0.93, "O#1": 0.06}, "moves_for_a_longest_of_1": {"O#1": "0.04 0.04 0.04", "H#2": "-0.56 -0.56 -0.62"}, "direction_of_H#2's_move": "3° from a ⟨111⟩ direction", "isotopes_in_r²SCAN": [{"change": "D in place of H at H#2", "wavenumber_cm⁻¹": 826, "shift_cm⁻¹": -283.4, "ratio_of_H's_to_D's": 1.343}, {"change": "¹⁸O in place of ¹⁶O at O#1", "wavenumber_cm⁻¹": 1105, "shift_cm⁻¹": -3.8}], "by_method_with_64_sites_and_one_k_point_cm⁻¹": {"r²SCAN": 1098, "HSE06": 1115, "PBEsol": 1019, "RPBE": 1037}, "methods'_range_as_%_of_their_mean": 9.0}, {"r²SCAN_wavenumber_cm⁻¹": 645, "degeneracy": 1, "lies": "117% above the host's phonon bands", "shares_of_its_kinetic_energy": {"O#1": 0.86, "H#2": 0.06, "Ge#3": 0.04, "Ge#4": 0.04}, "moves_for_a_longest_of_1": {"O#1": "-0.55 -0.56 -0.56", "H#2": "-0.51 -0.51 -0.69", "Ge#3": "0.07 0.03 0.05", "Ge#4": "0.03 0.07 0.05"}, "changes_of_bonds_with_those_moves": {"O#1–Ge#3": -1.01, "O#1–Ge#4": 1.01}, "direction_of_O#1's_move": "0° from a ⟨111⟩ direction", "isotopes_in_r²SCAN": [{"change": "D in place of H at H#2", "wavenumber_cm⁻¹": 616, "shift_cm⁻¹": -29.4, "ratio_of_H's_to_D's": 1.048}, {"change": "¹⁸O in place of ¹⁶O at O#1", "wavenumber_cm⁻¹": 613, "shift_cm⁻¹": -32.2}], "by_method_with_64_sites_and_one_k_point_cm⁻¹": {"r²SCAN": 642, "HSE06": 641, "PBEsol": 603, "RPBE": 593}, "methods'_range_as_%_of_their_mean": 7.9}, {"r²SCAN_wavenumber_cm⁻¹": 391, "degeneracy": 1, "lies": "32% above the host's phonon bands", "shares_of_its_kinetic_energy": {"O#1": 0.6, "Ge#3": 0.17, "Ge#4": 0.17, "H#2": 0.04}, "moves_for_a_longest_of_1": {"O#1": "0.71 -0.71 0.00", "H#2": "0.71 -0.69 -0.02", "Ge#3": "-0.22 0.01 -0.11", "Ge#4": "-0.01 0.22 0.11"}, "changes_of_bonds_with_those_moves": {"O#1–Ge#3": 0.54, "O#1–Ge#4": 0.53}, "direction_of_O#1's_move": "0° from a ⟨110⟩ direction", "isotopes_in_r²SCAN": [{"change": "D in place of H at H#2", "wavenumber_cm⁻¹": 384, "shift_cm⁻¹": -7.0, "ratio_of_H's_to_D's": 1.018}, {"change": "¹⁸O in place of ¹⁶O at O#1", "wavenumber_cm⁻¹": 377, "shift_cm⁻¹": -13.2}]}, {"r²SCAN_wavenumber_cm⁻¹": 304, "degeneracy": 1, "lies": "2% above the host's phonon bands", "shares_of_its_kinetic_energy": {"H#2": 0.39, "Ge#8": 0.12, "Ge#7": 0.12, "Ge#6": 0.06, "Ge#5": 0.06, "Ge#3": 0.03, "Ge#4": 0.03}, "moves_for_a_longest_of_1": {"H#2": "-0.44 -0.44 0.78", "Ge#7": "-0.03 -0.04 -0.04", "Ge#8": "-0.04 -0.03 -0.04"}, "direction_of_H#2's_move": "16° from a ⟨111⟩ direction", "isotopes_in_r²SCAN": [{"change": "D in place of H at H#2", "no_value": "It then mixes with other modes, or no longer counts as local."}]}], "light_atoms_in_r²SCAN": [{"atom": "H#2", "neighbours_Å": {"O#1": 0.975}, "principal_axes": [{"axis": "-0.71 0.71 0.00", "force_constant_eV/Å²": 42.7, "own_wavenumber_cm⁻¹": 3393, "quartiles_cm⁻¹": [3500, 3500, 3500]}, {"axis": "0.56 0.56 0.62", "force_constant_eV/Å²": 4.34, "own_wavenumber_cm⁻¹": 1083, "quartiles_cm⁻¹": [1110, 1110, 1110]}, {"axis": "-0.44 -0.43 0.79", "force_constant_eV/Å²": 0.3, "own_wavenumber_cm⁻¹": 284, "quartiles_cm⁻¹": [280, 290, 300]}], "harmonic_zero_point_energy_saved_by_D_meV": 84}, {"atom": "O#1", "neighbours_Å": {"H#2": 0.975, "Ge#3": 1.896, "Ge#4": 1.896}, "principal_axes": [{"axis": "0.71 -0.71 0.00", "force_constant_eV/Å²": 48.9, "own_wavenumber_cm⁻¹": 912, "quartiles_cm⁻¹": [220, 390, 390]}, {"axis": "0.58 0.57 0.58", "force_constant_eV/Å²": 25.9, "own_wavenumber_cm⁻¹": 663, "quartiles_cm⁻¹": [650, 650, 650]}, {"axis": "-0.41 -0.41 0.81", "force_constant_eV/Å²": 0.73, "own_wavenumber_cm⁻¹": 111, "quartiles_cm⁻¹": [20, 120, 130]}]}], "bonds_by_method_with_64_sites_and_one_k_point_Å": {"O#1–H#2": {"r²SCAN": 0.976, "HSE06": 0.972, "PBEsol": 0.995, "RPBE": 0.985}}, "host_crystal": {"primitive_cell_Å": ["0.0000 2.8289 -2.8289", "-2.8285 -2.8288 0.0000", "0.0000 2.8289 2.8289"], "supercell_matrices": {"64 sites": [[2, 4, 2], [2, 0, 2], [2, 0, -2]]}}, "run_times": ["r²SCAN relaxation, force constants and local modes, in VASP, in the small cell, on a 2×2×2 k-mesh (66 atoms): 7,977 s on 32 vCPUs (Intel Xeon).", "r²SCAN relaxation and displacements, in VASP, in the small cell (66 atoms): 1,545 s on 16 vCPUs (Intel Xeon).", "HSE06 relaxation and displacements, in VASP, in the small cell (66 atoms): 3,817 s on 32 vCPUs (AMD EPYC).", "PBEsol relaxation and displacements, in VASP, in the small cell (66 atoms): 1,015 s on 16 vCPUs (AMD EPYC).", "RPBE relaxation and displacements, in VASP, in the small cell (66 atoms): 771 s on 16 vCPUs (Intel Xeon).", "r²SCAN single point at another spin, in VASP, in the small cell (66 atoms): 225 s on 32 vCPUs (Intel Xeon)."]}